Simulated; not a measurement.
{"formula": "ZnGa2S4", "space_group": "P-42m", "property": "point defect", "of": {"defect": "Eu on Zn's site"}, "method": {"name": "HSE06 supercell at one k-point, with the atoms held where r²SCAN left them after a search in PBEsol, and corrected for its size", "program": "VASP 6.6.1, with our DFT code for the band gap and the permittivities, and pydefect 0.10.1 for the correction", "known_error": "Levels of a 4f shell weren't checked against measurement, but in r²SCAN Eu's lay 1.1 and 2.9 eV nearer the valence band, in two crystals, than an empirical model of spectra puts them."}, "notes": ["Charges from +3 to −1 were calculated, in a supercell of 56 atoms whose images lie 10.8 Å apart. There, at one mean-value k-point, away from Γ, VASP relaxed 16 defect structures with PBEsol, and then, with r²SCAN, the best at each charge that the defect held. A relaxation stops, often at its first step in the second functional, once it is predicted to gain under 4 meV more in the first or 8 meV in the second, and that gain is counted. One that runs out of steps may have up to 50 meV left. The size correction (after Kumagai and Oba) uses a static permittivity of 8.5 to 9.1 by axis.", "Each charge's spin was set by Hund's rule.", "The remaining notes are on the crystal's structure and ground state.", "A real form can lie above another if it is made at high pressure or temperature. DFT can also misrank two forms, as r²SCAN puts rutile above anatase, and hcp Co above bcc.", "The gap in r²SCAN is typically 20 to 30% too narrow, by our tests."], "caution": "Some of these results are doubtful; see the notes after them.", "structure": {"cell": {"a": 5.191, "c": 5.387}, "sites": [["Zn", "1a", 0, 0, 0], ["Ga", "2f", 0.5, 0, 0.5], ["S", "4n", 0.2621, 0.2621, 0.2453]], "relaxed_in": "r²SCAN", "starting_structure": "a calculated one from the Materials Project"}, "values": {"stable_charges": null, "transition_levels": null}, "ground_state": {"method": "r²SCAN", "program": "our DFT code", "energy_above_hull_meV_per_atom": 9, "magnetic_order": "none"}, "notes_on_the_results": {"notes": ["VASP then ran HSE06 on two of the defect's structures and on the perfect cell, with the atoms held. Those are the states that were stable in r²SCAN or might become so, with any other spin that lay lowest in PBEsol but that neither of the two could hold, and the hybrid hasn't tested any other charge. The valence-band top is the perfect cell's highest level, moved by r²SCAN's step from its k-point to the true top, and the gap of 3.2 eV is HSE06's by our DFT code.", "Its levels in HSE06 aren't settled, since not every run finished soundly.", "Counting from the valence-band top, the study from r²SCAN's energies, in the same gap, has (+1/0) at 1.06 eV.", "These further numbers aren't settled. HSE06 has only a state at a charge of 0, and so no level.", "The remaining notes are on the crystal's structure and ground state.", "The crystal lies 9 meV per atom above another structure of this formula, one from the Materials Project in space group I-4."]}, "run_times": {"this_property": ["Our DFT code, r²SCAN single point (7 atoms, 54 k-points): 8 s on 4 vCPUs (Intel Xeon).", "Our DFT code, HSE06 single point with band energies, 2 runs (7 atoms, 54 k-points): 19 s (bands at 1 k-point) and 43 s (bands at 4 k-points) on 16 vCPUs (Intel Xeon).", "Our DFT code, r²SCAN single point with band energies (7 atoms, 128 k-points, bands at 4 k-points): 9 s on 4 vCPUs (Intel Xeon).", "Our DFT code, r²SCAN DFPT Γ-point phonons, permittivity and Born charges with their ground state (7 atoms, 96 k-points, further k-points of its own for the field's response): 44 s on 4 vCPUs (AMD EPYC 9R45).", "pydefect, finite-size charge corrections, 17 runs: 2 to 3 s each on 4 vCPUs, summing to 36 s.", "Its runs, timed or not, include those on the perfect crystal, and the semilocal search for the defect's structures."]}}